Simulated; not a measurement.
{"formula": "SrEuCl4", "space_group": "P4/mmm", "property": "relaxed structure and formation energy", "method": {"name": "r²SCAN+rVV10", "program": "dft"}, "notes": ["A learned potential took the relaxation's first steps, and DFT finished it. No distortion of lower symmetry was looked for, except any that an order of spins or orbitals brings, so the crystal may be unstable against one.", "The hull is built from a list of measured and predicted phases of these elements, in the same method. Most of those were relaxed by a learned potential and then loosely by DFT, which in a few left the potential's cell as it was.", "Our list of phases has no other structure of this formula, so none was compared.", "r²SCAN can make the volume of a compound of divalent Eu 5% too small.", "r²SCAN+rVV10 can choose the wrong magnetic order, or give one to a crystal that really has none."], "caution": "Some of these results are doubtful; see the notes after them.", "values": {"formation_energy_eV_per_atom": -2.868, "energy_above_hull_meV_per_atom": 17, "cohesive_energy_eV_per_atom": 4.47, "band_gap_eV": 1.43, "gap_is_direct": false, "least_direct_gap_eV": 1.47, "density_g_per_cm3": 3.82, "volume_Å3_per_atom": 27.66, "magnetic_order": "ferromagnetic", "kind_of_order_is_decided_in_this_method": false, "net_moment_μB_per_formula_unit": 7.0, "dimensions_of_bonding": 3, "is_polar": false, "nearest_neighbours_Å": {"Eu–Cl": 2.99, "Sr–Cl": 3.0}, "neighbours": {"Sr": "8 Cl at 3.00 Å [SrCl₈ cube]", "Eu": "8 Cl at 2.99 Å [EuCl₈ cube]", "Cl": "2 Eu at 2.99 Å and 2 Sr at 3.00 Å"}, "lowest_mixture_of_other_formulas": [{"formula": "EuCl2", "space_group": "Pnma", "share_of_atoms": 0.5, "formation_energy_eV_per_atom": -2.838, "structure_is_from": "the Materials Project"}, {"formula": "SrCl2", "space_group": "Pnma", "share_of_atoms": 0.5, "formation_energy_eV_per_atom": -2.932, "structure_is_by_analogy": true}], "energy_above_that_mixture_meV_per_atom": 17}, "structure": {"cell": {"a": 4.895, "c": 6.926}, "sites": [["Sr", "1a", 0, 0, 0], ["Eu", "1d", 0.5, 0.5, 0.5], ["Cl", "4i", 0, 0.5, 0.2514]], "relaxed_in": "r²SCAN+rVV10", "before_relaxation": {"source": "a calculated one from the Open Quantum Materials Database", "space_group": "P4/mmm", "cell": {"a": 4.88, "c": 6.912}, "sites": [["Sr", "1a", 0, 0, 0], ["Eu", "1d", 0.5, 0.5, 0.5], ["Cl", "4i", 0, 0.5, 0.2557]]}}, "notes_on_the_results": {"notes": ["Through its 8 Cl, Sr shares edges with 4 Sr and 8 Eu. Through its 8 Cl, Eu shares edges with 8 Sr and 4 Eu.", "The formation energy is relative to fcc Sr (ferromagnetic in r²SCAN+rVV10, unlike the real metal; the moments lower that metal by about 8 meV per Sr atom), distorted bcc Eu (antiferromagnetic in r²SCAN+rVV10) and Cl₂ molecules.", "The SrCl₂ in the mixture lies 9 meV per atom below a measured form, which is in space group Fm-3m (COD 1541509).", "The relaxed crystal is itself among the listed phases, one from OQMD.", "The magnetic order is undecided, since the lowest states are too close to rank with confidence.", "The gap depends on the order: in r²SCAN+rVV10 and on the same k-points, another state, with opposed spins and no net moment, has a gap that is 0.12 eV wider.", "The band gap is indirect, from M to Γ. Both edges of the gap belong to the majority spin. The least direct gap within one spin lies at Γ. r²SCAN puts europium's filled 4f states too high, so the real gap may be much wider than r²SCAN's."], "on_the_method": {"known_error": "On compounds with a large volume per atom in our tests, it missed measured formation enthalpies by 0.06 eV per atom and volumes by 1.7% on average. Its competing phases and elements may have used any of our builds. Put on one zero, their energies agreed within 0.13 meV per atom in nine of ten, but about one magnetic run in fifty ended in another state."}}, "run_times": {"relaxation_and_ground_state": ["The learned potential PET-OMat, first guess at the structure, which DFT may not use (6 atoms): 8 s on 4 vCPUs (AMD EPYC).", "r²SCAN+rVV10 single point, 10 runs (spin-polarised): from 8 s (6 atoms, 32 k-points, light settings) to 26 s (24 atoms, 9 k-points, light settings) on 4 vCPUs (Intel Xeon), summing to 2.7 min.", "r²SCAN+rVV10 single point, 2 runs (spin-polarised): 12 s (12 atoms, 128 k-points) and 12 s (24 atoms, 64 k-points) on 16 vCPUs (Intel Xeon).", "r²SCAN+rVV10 relaxation (6 atoms, 64 k-points, spin-polarised, 4 steps): 21 s on 4 vCPUs (Intel Xeon).", "r²SCAN+rVV10 single point with band energies (6 atoms, 256 k-points, bands at 58 k-points, spin-polarised): 8 s on 16 vCPUs (Intel Xeon).", "r²SCAN+rVV10 single point with band energies (6 atoms, 256 k-points, bands at 24 k-points, spin-polarised): 22 s on 4 vCPUs (Intel Xeon).", "Together these used 23 vCPU-minutes."]}}